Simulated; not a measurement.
{"formula": "GdMoN3", "space_group": "C2/c", "property": "relaxed structure and formation energy", "method": {"name": "r²SCAN", "program": "dft", "known_error": "On compounds other than oxides and halides in our tests, it missed measured formation enthalpies by 0.06 eV per atom and volumes by 1.6% on average. Its competing phases and elements may have used any of our builds. Put on one zero, their energies agreed within 0.13 meV per atom in nine of ten, but about one magnetic run in fifty ended in another state."}, "notes": ["A learned potential took the relaxation's first steps, and DFT finished it. No distortion of lower symmetry was looked for, except any that an order of spins or orbitals brings, so the crystal may be unstable against one.", "The hull is built from a list of measured and predicted phases of these elements, in the same method. Most of those were relaxed by a learned potential and then loosely by DFT, which in a few left the potential's cell as it was.", "In our tests the cohesive energies of 22 transition metals missed by 0.4 eV per atom on average, and a compound carries its elements' errors in proportion.", "A label such as Gd1 counts that element's sites, in the structure's order.", "The formation energy is relative to ferromagnetic hcp Gd, bcc Mo and N₂ molecules.", "Our list of phases has no other structure of this formula, so none was compared.", "The gap in r²SCAN is typically 20 to 30% too narrow, by our tests.", "r²SCAN can choose the wrong magnetic order, or give one to a crystal that really has none."], "values": {"formation_energy_eV_per_atom": -1.075, "energy_above_hull_meV_per_atom": 0, "cohesive_energy_eV_per_atom": 5.88, "band_gap_eV": 2.22, "gap_is_direct": false, "least_direct_gap_eV": 2.41, "density_g_per_cm3": 6.53, "volume_Å3_per_atom": 15.0, "magnetic_order": "ferrimagnetic", "kind_of_order_is_decided_in_this_method": true, "net_moment_μB_per_formula_unit": 0.0, "dimensions_of_bonding": 3, "is_polar": false, "nearest_neighbours_Å": {"Mo–N": 1.76, "Gd–N": 2.32}, "neighbours": {"Gd1": "6 N (2 at 2.32, 2 at 2.39 and 2 at 2.44 Å), 5 Gd (2 at 3.52, 2 at 3.73 and 1 at 3.76 Å) and 4 Mo (2 at 3.58 and 2 at 3.63 Å) [GdN₆ octahedron, angles 77 to 102°]", "Gd2": "8 N (6 at 2.41 to 2.59 and 2 at 3.14 Å), 6 Mo (2 at 3.28, 2 at 3.53 and 2 at 3.75 Å) and 3 Gd (2 at 3.73 and 1 at 3.76 Å)", "Mo": "4 N at 1.76 to 1.94 Å, 4 Gd at 3.28 to 3.63 Å and 2 Mo at 3.56 Å [MoN₄ tetrahedron, uneven bonds, angles 100 to 115°]", "N1": "1 Mo at 1.84 Å and 3 Gd (1 at 2.39, 1 at 2.41 and 1 at 2.44 Å)", "N2": "1 Mo at 1.76 Å and 2 Gd at 2.32 and 2.48 Å", "N3": "2 Mo at 1.89 and 1.94 Å (136° apart) and 2 Gd at 2.59 and 3.14 Å"}, "lowest_mixture_of_other_formulas": [{"formula": "GdMoN2", "space_group": "Pnma", "share_of_atoms": 0.8, "formation_energy_eV_per_atom": -1.234, "structure_is_by_analogy": true}, {"formula": "N2", "space_group": "Pa-3", "share_of_atoms": 0.2, "formation_energy_eV_per_atom": -0.016, "structure_is_from": "the Materials Project"}], "energy_above_that_mixture_meV_per_atom": -85}, "structure": {"cell": {"a": 10.86, "b": 9.468, "c": 6.19, "beta": 109.45}, "sites": [["Gd", "4e", 0, 0.0885, 0.25], ["Gd", "4e", 0, 0.691, 0.25], ["Mo", "8f", 0.2095, 0.4075, 0.2436], ["N", "8f", 0.112, 0.1128, 0.652], ["N", "8f", 0.1351, 0.2439, 0.1452], ["N", "8f", 0.1424, 0.4841, 0.4728]], "relaxed_in": "r²SCAN", "before_relaxation": {"source": "a guess, made by putting other elements into another crystal's structure, and relaxing or resizing it with learned potentials", "space_group": "C2/c", "cell": {"a": 10.917, "b": 9.513, "c": 6.248, "beta": 111.01}, "sites": [["Gd", "4e", 0, 0.0889, 0.25], ["Gd", "4e", 0, 0.6965, 0.25], ["Mo", "8f", 0.209, 0.4087, 0.2409], ["N", "8f", 0.1115, 0.1115, 0.6531], ["N", "8f", 0.1348, 0.2443, 0.1489], ["N", "8f", 0.1433, 0.4891, 0.4648]]}}, "notes_on_the_results": {"notes": ["Through its 6 N, Gd1 shares edges with 5 Gd, and corners with 6 Mo. Through its 8 N, Gd2 shares edges with 5 Gd and 4 Mo, and corners with 4 Mo. Through its 4 N, Mo shares edges with 2 Gd, and corners with 5 Gd and 2 Mo (Mo–N–Mo 136°).", "The relaxed crystal is itself among the listed phases, one built by analogy with a form of YMoN₃.", "Its opposed Gd moments are equal, as in an antiferromagnet, and it counts as ferrimagnetic only because no symmetry relates their sites.", "The band gap is indirect, from Γ to a point near k = (0.23, 0, −0.3). Both edges of the gap belong to the spin of the positive moments. The least direct gap within one spin lies at Γ. Here k is in the reciprocal axes of the conventional cell."]}, "run_times": {"relaxation_and_ground_state": ["The learned potential PET-OMat, first guess at the structure, which DFT may not use (20 atoms): 9 s on 4 vCPUs (AMD EPYC).", "r²SCAN single point, 9 runs (20 atoms, spin-polarised): from 38 s to 51 s (both of those: 36 k-points, light settings) on 4 vCPUs (Intel Xeon), summing to 6.7 min.", "r²SCAN single point, 21 runs (spin-polarised): from 7 s (20 atoms, 48 k-points, light settings) to 35 s (40 atoms, 20 k-points, light settings) on 16 vCPUs, summing to 5.7 min.", "r²SCAN relaxation (20 atoms, 36 k-points, spin-polarised, 8 steps): 16 s on 16 vCPUs (AMD EPYC).", "r²SCAN single point with band energies, 2 runs (20 atoms, 120 k-points, spin-polarised): 12 s (bands at 16 k-points) and 20 s (bands at 90 k-points) on 16 vCPUs (AMD EPYC).", "Together these used 2.2 vCPU-hours."]}}